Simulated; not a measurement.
{"formula": "NaIn4I5", "space_group": "I4/m", "property": "relaxed structure and formation energy", "method": {"name": "r²SCAN+rVV10", "program": "our DFT code"}, "notes": ["A learned potential took the relaxation's first steps, and DFT finished it. No distortion of lower symmetry was looked for, except any that an order of spins or orbitals brings, so the crystal may be unstable against one.", "The values with spin–orbit coupling rest on a further run, with no atom moved. All the others leave it out. In our tests on six compounds, our DFT code and VASP differed by 0.01 eV per atom on average in the coupling's effect on the formation energy.", "The hull is built from a list of measured and predicted phases of these elements, in the same method. Most of those were relaxed by a learned potential and then loosely by DFT, which in a few left the potential's cell as it was.", "A label such as I1 counts that element's sites, in the structure's order.", "The formation energy is relative to bcc Na, fcc In and solid I₂.", "Our list of phases has no other structure of this formula, so none was compared.", "The gap of a halide in r²SCAN+rVV10 is typically 25 to 35% too narrow, by our tests."], "values": {"formation_energy_eV_per_atom": -0.657, "energy_above_hull_meV_per_atom": 55, "cohesive_energy_eV_per_atom": 2.56, "band_gap_eV": 1.77, "gap_is_direct": true, "least_direct_gap_eV": 1.77, "density_g_per_cm3": 4.73, "volume_Å3_per_atom": 39.21, "magnetic_order": "none", "formation_energy_with_spin_orbit_eV_per_atom": -0.641, "band_gap_with_spin_orbit_eV": 1.72, "least_direct_gap_with_spin_orbit_eV": 1.72, "dimensions_of_bonding": 3, "is_polar": false, "nearest_neighbours_Å": {"Na–I": 3.17, "In–I": 3.33}, "neighbours": {"Na": "6 I (4 at 3.17 and 2 at 3.40 Å) [NaI₆ octahedron]", "In": "6 I at 3.33 to 3.57 Å [InI₆ octahedron, angles 82 to 97°]", "I1": "2 Na at 3.40 Å and 4 In at 3.42 Å", "I2": "1 Na at 3.17 Å and 5 In at 3.33 to 3.57 Å"}, "lowest_mixture_of_other_formulas": [{"formula": "InI", "space_group": "Cmcm", "share_of_atoms": 0.8, "formation_energy_eV_per_atom": -0.522, "structure_is_from": "the Materials Project"}, {"formula": "NaI", "space_group": "Fm-3m", "share_of_atoms": 0.2, "formation_energy_eV_per_atom": -1.472, "structure_is_from": "the Materials Project"}], "energy_above_that_mixture_meV_per_atom": 55}, "structure": {"cell": {"a": 10.74, "c": 6.798}, "sites": [["Na", "2a", 0, 0, 0], ["In", "8h", 0.1961, 0.4045, 0], ["I", "2b", 0, 0, 0.5], ["I", "8h", 0.1045, 0.7242, 0]], "relaxed_in": "r²SCAN+rVV10", "before_relaxation": {"source": "a calculated one from the Alexandria database", "space_group": "I4/m", "cell": {"a": 10.939, "c": 6.95}, "sites": [["Na", "2a", 0, 0, 0], ["In", "8h", 0.2003, 0.4001, 0], ["I", "2b", 0, 0, 0.5], ["I", "8h", 0.0987, 0.7181, 0]]}}, "notes_on_the_results": {"notes": ["Through its 6 I, Na shares edges with 12 In, and corners with 2 Na (Na–I–Na 180°) and 4 In. Through its 6 I, In shares edges with 3 Na and 9 In, and corners with 1 Na and 5 In (In–I–In 169 to 180°).", "The relaxed crystal is itself among the listed phases, one from Alexandria.", "No moments survive from a start with parallel spins.", "The band gap is direct, at the zone-boundary point k = (0.5, 0, 0.5). Here k is in the reciprocal axes of the conventional cell."], "on_the_method": {"known_error": "On compounds with a large volume per atom in our tests, it missed measured formation enthalpies by 0.06 eV per atom and volumes by 1.7% on average. Its competing phases and elements may have used any of our builds. Put on one zero, their energies agreed within 0.13 meV per atom in nine of ten, but about one magnetic run in fifty ended in another state."}}, "run_times": {"relaxation_and_ground_state": ["The learned potential PET-MAD, first guess at the structure, which DFT may not use (10 atoms): 14 s on 4 vCPUs (Intel Xeon).", "Our DFT code, r²SCAN+rVV10 single point, 2 runs (10 atoms): 7 s (3×3×3 k-mesh) and 23 s (32 k-points, spin-polarised) on 4 vCPUs (Intel Xeon).", "Our DFT code, r²SCAN+rVV10 relaxation (10 atoms, 32 k-points, 6 steps): 23 s on 4 vCPUs (Intel Xeon).", "Our DFT code, r²SCAN+rVV10 relaxation (10 atoms, 96 k-points, 3 steps): 8 s on 16 vCPUs (Intel Xeon).", "Our DFT code, r²SCAN+rVV10 single point with band energies, 2 runs (10 atoms, 32 k-points): 5 s (bands at 37 k-points) and 9 s (bands at 38 k-points) on 16 vCPUs (Intel Xeon).", "Our DFT code, r²SCAN+rVV10+SOC single point with band energies (10 atoms, 3×3×3 k-mesh, bands at 10 k-points): 4 s on 16 vCPUs (AMD EPYC).", "Together these used 11 vCPU-minutes."]}}